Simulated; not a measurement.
{"formula": "TiO2", "space_group": "P4_2/mnm", "property": "elastic stiffness", "method": {"name": "r²SCAN, from the stresses under strains of about 1% with the atoms relaxed, at 0 K", "program": "dft", "known_error": "In our tests of r²SCAN on semiconductors and insulators without moments, the bulk modulus was typically 6% from the measured one (167 crystals), and the shear modulus 4%, mostly too high (57)."}, "notes": ["The constants are the independent ones, in Voigt's notation, with x along a and y in the plane of a and b.", "The first three moduli are a polycrystal's, as Hill's means of Reuss's and Voigt's bounds, and they give the sound speeds and the Debye temperature. The hydrostatic bulk modulus is a single crystal's, in the limit of zero pressure. The minimum conductivity is Cahill's estimate of what vibrations alone would carry in the same solid fully disordered, at high temperature, and isn't the crystal's.", "An elastically stable crystal can still have unstable vibrations.", "The remaining notes are on the crystal's structure and ground state.", "A real form can lie above another if it is made at high pressure or temperature. DFT can also misrank two forms, as r²SCAN puts rutile above anatase, and hcp Co above bcc.", "The gap in r²SCAN is typically 20 to 30% too narrow, by our tests."], "values": {"bulk_modulus_GPa": 235, "shear_modulus_GPa": 120, "young_modulus_GPa": 307, "poisson_ratio": 0.28, "elastically_stable": true, "elastic_constants_GPa": {"C11": 291, "C12": 198, "C13": 165, "C33": 517, "C44": 128, "C66": 237}, "density_g_per_cm3": 4.25, "hydrostatic_bulk_modulus_GPa": 230, "bulk_modulus_bounds_GPa": [230, 239], "shear_modulus_bounds_GPa": [103, 136], "universal_anisotropy_index": 1.7, "bulk_over_shear_modulus": 1.96, "young_moduli_along_x_y_z_GPa": [150, 150, 406], "linear_compressibilities_along_x_y_z_per_TPa": [1.78, 1.78, 0.8], "longitudinal_sound_speed_km_per_s": 9.63, "transverse_sound_speed_km_per_s": 5.31, "mean_sound_speed_km_per_s": 5.91, "debye_temperature_K": 806, "minimum_lattice_thermal_conductivity_W_per_m_K": 2.4}, "measured": ["The measured bulk modulus is 213 GPa, a Voigt–Reuss–Hill average, from the elastic constants (quoted by Malica and Dal Corso, arXiv:2109.13551, 2021).", "The measured isotropic shear modulus is 111.6 GPa, a Voigt–Reuss–Hill average, from the elastic constants (quoted by Malica and Dal Corso, arXiv:2109.13551, 2021).", "The measured isotropic Young's modulus is 285.1 GPa, a Voigt–Reuss–Hill average, from the elastic constants (quoted by Malica and Dal Corso, arXiv:2109.13551, 2021).", "The measured isotropic Poisson's ratio is 0.276, a Voigt–Reuss–Hill average, from the elastic constants (quoted by Malica and Dal Corso, arXiv:2109.13551, 2021).", "The measured hardness is 9.81 GPa, a mean Vickers hardness, under 0.98 N, by microindentation, on polished sections of the mineral (Young, thesis, 1961).", "The measured longitudinal speed of sound is 9.26 km/s, from the elastic constants, on a single crystal (quoted by Kieffer, Reviews of Geophysics and Space Physics, 1979).", "The measured transverse speed of sound is 5.14 km/s, from the elastic constants, on a single crystal (quoted by Kieffer, Reviews of Geophysics and Space Physics, 1979).", "The measured Debye temperature is 781 K, from the speeds of sound, on a single crystal (assessed by Kieffer, Reviews of Geophysics and Space Physics, 1979).", "The measured elastic constants are C₁₁ = 268 GPa, C₁₂ = 175 GPa, C₁₃ = 147 GPa, C₃₃ = 484 GPa, C₄₄ = 123.8 GPa and C₆₆ = 190.2 GPa, at room temperature, on a single crystal (quoted by Yousefpour and Bhattacharya, arXiv:2612.09144, 2026).", "Crystals usually soften as they warm, so a modulus that is measured at room temperature tends to lie below the true one at 0 K.", "A hardness depends on the load, and on the sample's defects and grain size.", "Measured: C11 284.2 GPa (rutile, single crystal, 100 K).", "Measured: C11 273 GPa (rutile, single crystal, 293 K).", "Measured: C12 177.96 GPa (rutile, single crystal, 298 K).", "Measured: C12 180.8 GPa (rutile, single crystal).", "Measured: C12 176 GPa (rutile, single crystal, 293 K).", "Measured: C13 146 GPa (rutile, 298 K).", "Measured: C13 147 GPa (single crystal, 300 K).", "Measured: C13 149 GPa (rutile, single crystal, 293 K).", "Measured: C33 480 GPa (rutile, 298 K).", "Measured: C33 484 GPa (single crystal, 300 K).", "Measured: C33 480 GPa.", "Measured: C44 125 GPa (rutile, single crystal, 293 K).", "Measured: C44 124.43 GPa (rutile, single crystal, 298 K).", "Measured: C66 192 GPa.", "Measured: C66 194 GPa (rutile, single crystal, 293 K).", "Measured: C66 193 GPa (rutile, single crystal).", "Measured: Debye temperature 780 K (rutile, low-temperature limit).", "Measured: Debye temperature 778 K (rutile, 295 K, calorimetric, specific heat).", "Measured: Debye temperature 760 K (rutile).", "Measured: Poisson's ratio 0.278 (rutile, single crystal, 298 K, Hill average from single-crystal constants, ultrasonic pulse).", "Measured: Poisson's ratio 0.28 (296 K, purity 99.6%, sample density 4.01 g/cm3).", "Measured: Poisson's ratio 0.28 (rutile).", "Measured: Young's modulus 284.2 GPa (rutile, polycrystal, 298 K).", "Measured: Young's modulus 283 GPa (rutile, ceramic).", "Measured: Young's modulus 277 GPa (rutile).", "Measured: bulk modulus 215 GPa (rutile).", "Measured: bulk modulus 222 GPa (rutile, isothermal, K' fixed at 4, high-pressure compression).", "Measured: bulk modulus 211.5 GPa (rutile, adiabatic).", "Measured: density 4.245 g/cm³ (rutile).", "Measured: density 4.25 g/cm³ (rutile, synthetic).", "Measured: density 4.25 g/cm³ (rutile, from X-ray cell).", "Measured: longitudinal speed of sound 9.253 km/s (rutile, single crystal, 298 K, Hill average from single-crystal constants, ultrasonic pulse).", "Measured: longitudinal speed of sound 9.2 km/s (rutile, polycrystal).", "Measured: longitudinal speed of sound 9.27 km/s (rutile, polycrystal).", "Measured: shear modulus 108.1 GPa (rutile, isotropic polycrystalline average).", "Measured: shear modulus 115 GPa (rutile, isotropic average).", "Measured: shear modulus 111.6 GPa (Hill average of measured elastic constants).", "Measured: transverse speed of sound 5.076 km/s (rutile, single crystal, 298 K, Hill average from single-crystal constants, Brillouin scattering).", "Measured: transverse speed of sound 5.15 km/s (rutile, polycrystal)."], "structure": {"cell": {"a": 4.597, "c": 2.953}, "sites": [["Ti", "2a", 0, 0, 0], ["O", "4f", 0.3046, 0.3046, 0]], "relaxed_in": "r²SCAN", "starting_structure": "a measured one from the Crystallography Open Database"}, "ground_state": {"method": "r²SCAN", "program": "dft", "energy_above_hull_meV_per_atom": 14, "magnetic_order": "none"}, "notes_on_the_results": {"notes": ["The remaining notes are on the crystal's structure and ground state.", "The crystal lies 14 meV per atom above another structure of this formula, a measured one (COD 7206075) in space group I4_1/amd."]}, "run_times": {"this_property": ["r²SCAN relaxation in a fixed cell for the elastic constants, 5 runs (6 atoms, 300 k-points): from 6 s (2 steps) to 14 s (4 steps) on 4 vCPUs, summing to 54 s."]}}